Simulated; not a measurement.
{"formula": "V5Si3", "space_group": "I4/mcm", "property": "optical response and colour of a metal", "method": {"name": "r²SCAN", "program": "dft", "known_error": "In our tests on 21 metals, its reflectance near 633 nm missed the measured one by 4 percentage points in the median, but by 19 to 28 in copper, TiN and AuAl₂, and in an earlier test by 38 in VN."}, "notes": ["The spectrum is that of independent particles, without local fields or spin–orbit coupling. The free electrons' damping isn't calculated, but taken as 0.1 eV. The transitions between bands are smeared by 0.1 eV, and their lifetimes, which would smooth peaks and dips, are left out.", "A reflectance is a flat surface's at normal incidence, and the colour is that of its mirror reflection in daylight. They and ε are means over polarisations. The film is free-standing and has that mean ε, and the sunlight is AM1.5G. The sphere is far smaller than the wavelength, and a value for a range is a mean over photon energy.", "The lowest plasmon is taken as the first energy at which ε₁ rises through zero with an ε₂ under 2, or under 5 if that zero is sharp. The strongest peak of energy loss can lie far higher. Over 8 eV ε₁ often grazes zero, so the plasmon can be many eV wide, and another zero could have counted. Its energy hasn't been tested against measurement.", "The remaining notes are on the crystal's structure and ground state.", "A crystal with this formula and space group has been made, but this one began from another, predicted structure, and needn't have the same arrangement of atoms."], "caution": "The crystal's structure or ground state is in some doubt; see the notes after the results.", "structure": {"cell": {"a": 6.162, "c": 10.958}, "sites": [["V", "4c", 0, 0, 0], ["V", "16l", 0.1657, 0.6657, 0.1515], ["Si", "4a", 0, 0, 0.25], ["Si", "8h", 0.3674, 0.8674, 0]], "relaxed_in": "r²SCAN", "starting_structure": "a calculated one from the Alexandria database"}, "values": {"unscreened_plasma_energy_of_free_electrons_eV": 3.15, "least_unscreened_plasma_energy_over_polarisations_eV": 3.09, "polarisation_of_plasmon_and_onset": "none, as they are those of the mean ε", "lowest_plasmon_eV": 20.61, "interband_onset_eV": null, "reflectance_percent": {"450 nm": 50, "550 nm": 52, "633 nm": 54, "650 nm": 54}, "permittivity_at_633_nm": {"ε1": 0.71, "ε2": 21}, "interband_ε2": {"0.5 eV": 73, "0.75 eV": 55, "1 eV": 40, "1.25 eV": 30, "1.5 eV": 26, "2 eV": 21, "3 eV": 14, "5 eV": 7.8}, "colour_CIELAB": {"L*": 78, "a*": 0, "b*": 3, "C*": 3}, "sunlight_absorbed_by_an_opaque_piece_percent": 42, "daylight_through_a_10_nm_film_percent": 23, "width_of_hyperbolic_range_eV": 0.0, "absorption_of_a_small_sphere_in_water_um2_per_um3": {"400 to 700 nm": 14, "700 to 1350 nm": 4.9}, "mean_interband_ε2_from_800_to_2500_nm": 43}, "measured": ["Measured: plasma energy 2.9 eV (Drude fit to optical constants)."], "ground_state": {"method": "r²SCAN", "program": "dft", "energy_above_hull_meV_per_atom": 35, "magnetic_order": "none"}, "notes_on_the_results": {"notes": ["The free electrons' plasma energy is 3.15 eV (3.2 across c and 3.1 along c). The mean ε₁ first rises through zero at 1.43 eV, but with an ε₂ of 27 that is too damped to count as a plasmon. The lowest zero that is sharp, or has little loss, is the plasmon at 20.61 eV.", "The mean ε₂ of the transitions between bands is already over 1 at 0.3 eV, the lowest energy that is looked at, so no onset is given. A clear window, in which it stays under 1 just above the plasmon, is looked for only where the plasmon lies under 5 eV.", "The absorption of a small sphere of it in water has no strong, clear peak between 0.5 and 5 eV, but rises to 59 μm² per μm³ by 5 eV. The sphere's plasmon needs ε₁ near −3.5 and a small ε₂.", "From 5.30 eV to 5.80 eV, ε₁ is negative for one polarisation and positive for another, and that is the widest of several such stretches. But to count as hyperbolic it has to be larger in size than ε₂ in both, and no such range is 0.05 eV wide. Within that stretch it comes nearest at 5.44 eV, where ε is 0.73 + 7.8i across c and −1.4 + 9.6i along c.", "The remaining notes are on the crystal's structure and ground state.", "The crystal lies 35 meV per atom above another structure of this formula, a measured one (COD 1539602) in space group I4/mcm too but with its atoms arranged differently."]}, "run_times": {"this_property": ["r²SCAN single point with independent-particle optics (16 atoms, 288 k-points, 144-point k-mesh for the optics, 196 bands, k·p interpolation between the k-points): 1.7 min on 4 vCPUs (AMD EPYC)."]}}